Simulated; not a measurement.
{"formula": "SrMgSn", "space_group": "P4/nmm", "property": "Mössbauer parameters", "of": {"nucleus": "119Sn"}, "method": {"name": "r²SCAN", "program": "dft", "known_error": "In our tests its isomer shifts missed 27 measured ones by 0.12 mm/s on average, and its splittings were typically a quarter off, and too large for tin(II)."}, "notes": ["The parameters are for atoms at rest. Velocities are for the γ ray of 23.87 keV. The splitting has the sign of eQVzz, for the excited level's tabulated quadrupole moment Q of −132 mb (Stone, IAEA, INDC(NDS)-0833, 2021).", "The isomer shift is against CaSnO₃ or SnO₂, from the density at the nucleus by a straight line that is fitted to the measured shifts of 27 sites. How well it ranks similar crystals hasn't been tested.", "Spin–orbit coupling is left out, which can move the gradients at and beside Sn. In our tests it moved some heavy elements' by next to nothing, and Bi's in Bi₂Se₃ by over half."], "caution": "The crystal's structure or ground state is in some doubt; see the notes after the results.", "values": {"sites": {"Sn": {"isomer_shift_mm_per_s": 1.81, "quadrupole_splitting_mm_per_s": -0.43, "Vzz_1e21_V_per_m2": 5.17, "asymmetry": 0, "Vzz_axis": "along c"}}}, "structure": {"origin_choice": 2, "cell": {"a": 4.785, "c": 7.931}, "sites": [["Sr", "2c", 0.25, 0.25, 0.3358], ["Mg", "2a", 0.75, 0.25, 0], ["Sn", "2c", 0.25, 0.25, 0.7747]], "relaxed_in": "r²SCAN", "starting_structure": "a calculated one from the Alexandria database"}, "ground_state": {"method": "r²SCAN", "program": "dft", "energy_above_hull_meV_per_atom": 0, "magnetic_order": "none"}, "notes_on_the_results": {"notes": ["By Löwdin's projections, Sn's valence shell holds 1.46 s and 3.91 p electrons, of which the p orbital along the axis of Vzz holds 1.29 electrons, and the two across it 1.31 each on average. These counts move charge from anions to cations, so they compare only between sites with like neighbours, and to about 0.03 electron. In our tests an imbalance of under 0.2 electron followed the gradient poorly. In a few test crystals an s electron was worth about +3.6 mm/s of shift, and a p electron −0.4.", "The remaining notes are on the crystal's structure and ground state.", "The ground state's bands, in r²SCAN, touch or overlap only slightly, and that functional can close a real gap."]}, "run_times": {"this_property": ["r²SCAN single point with electric field gradients (6 atoms, 2,268 k-points): 9 s on 16 vCPUs (AMD EPYC).", "r²SCAN single point with electric field gradients (6 atoms, 1,000 k-points): 13 s on 4 vCPUs (AMD EPYC).", "r²SCAN single point (6 atoms, 512 k-points): 12 s on 4 vCPUs (AMD EPYC).", "Together these used 4.1 vCPU-minutes."]}}